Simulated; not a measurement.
{"material": "I4/mmm Mn₂Au(001) on Cmcm TiSi₂(010)", "family": "joints between two conductors", "design": {"substrate": "TiSi2 Cmcm", "film": "Mn2Au", "fit": 1}, "method": "One abrupt interface between two stoichiometric slabs in vacuum, at 0 K, with the film strained to the substrate. Indices are on the axes of each space group's standard setting. Each crystal was relaxed beforehand in r²SCAN+rVV10 in VASP. The learned potential PET-MAD ranked its faces and endings, and with D3 chose the arrangement, and but for magnetic metals and some other magnets set the film's thinning and inner displacements and each slab's far face, which DFT holds as they are. r²SCAN+rVV10 in our DFT code (PAW, 480 eV, dipole correction) relaxed up to 6 Å on each side of the interface, and the same atoms of each slab alone, for up to three pairs of endings. The values are those of the pair with the highest work of separation less the cost of its two cuts, which is the potential's less what the bare slabs gain in DFT.", "check_against_measurements": {"summary": "The works were compared with published values for 30 pairs. The 6 pairs of solid elements, whose values rest on estimated surface energies, were 0.27 J/m² off (root mean square), but the 24 of a metal on a carbide, nitride or boride, mostly measured as liquid drops and then raised by 28% (the median by which the solid metals' calculated surface energies exceed their liquids' measured surface tensions), were 1.3 J/m² too high on average, and their differences hardly beat predicting none (1.15 against 1.26 J/m²). The work functions of 41 faces, nearly all of elements, were 0.31 eV off, and 0.11 eV too low on average. Works between other compounds, and the distance, are unchecked. About a fifth of the library was added after this comparison: most of its magnets, ordered alloys and semimetals, every crystal of over 24 atoms, and those with Pr, Nd or a noble gas.", "properties": {"work of separation": {"bar": "missed, with an error in a change of 1.18 J/m², against a bar of 0.45 and 1.44 for predicting no change", "least_change_taken_as_resolved": "1.45 J/m²"}, "contact potential": {"bar": "missed, with an error in a change of 0.41 eV, against a bar of 0.30 and 0.82 for predicting no change", "least_change_taken_as_resolved": "0.45 eV"}}}, "warnings": ["r²SCAN often makes a magnetic metal's moments too large, as it may Mn₂Au's.", "Nothing tests how far the two crystals would react in time, or whether this interface could be grown. Other faces, endings or oxygen contents can give very different values."], "caution": "Some of these results are doubtful; see the notes after them.", "substrate": {"formula": "TiSi2", "space_group": "Cmcm", "lattice_lengths_A": [3.522, 13.501, 3.563], "face": "(010)", "cells_in_the_ending": 1, "outer_planes_before_relaxing": "Si, Ti at 0.6 Å, Si₂ at 2.6 Å", "on_the_relaxed_bare_face": "each element's outermost atom lies at a depth of 0.0 Å for Si and 0.4 Å for Ti", "bare_work_function_eV": 4.22}, "film": {"formula": "Mn2Au", "space_group": "I4/mmm", "lattice_lengths_A": [3.306, 3.306, 8.453], "face": "(001)", "cells_in_the_ending": 1, "outer_planes_before_relaxing": "Mn, Mn at 1.4 Å, Au at 2.8 Å", "on_the_relaxed_bare_face": "each element's outermost atom lies at a depth of 0.0 Å for Mn and 2.9 Å for Au", "space_group_note": "The group is that without the spins. The cell was relaxed in a magnetic order of lower symmetry.", "note": "The lattice lengths are the unstrained crystal's, and the bare levels the strained film's.", "bare_work_function_eV": 3.82}, "fit": "5 cells of Mn₂Au(001) on 4 of TiSi₂(010), with [120] along [100], in 50.2 Å² and 93 atoms; the film is strained by −3.6% and −4.7% in the plane and +4.6% along its normal", "values": {"work_of_separation_J_per_m2": 2.9, "shortest_distance_across_A": 2.38, "contact_potential_eV": -0.39}, "standard_errors": {}, "definitions": {"work_of_separation_J_per_m2": "The energy to part the interface into two relaxed slabs, with the film still strained.", "shortest_distance_across_A": "The shortest distance between an atom of the substrate and one of the film.", "contact_potential_eV": "The film's work function less the substrate's, on the bare faces that join."}, "search": ["the learned potential PET-MAD, with D3's dispersion, relaxed 48 placings of 6 pairs of endings, and has a work of separation of 4.84 J/m² for this one", "TiSi₂ ends, before relaxing and in one cell of its face, in Si, Ti at 0.6 Å, Si₂ at 2.6 Å", "Mn₂Au ends, before relaxing and in one cell of its face, in Mn, Mn at 1.4 Å, Au at 2.8 Å", "the potential has no spin, and was given V in place of Mn", "in the search, magnetic Mn₂Au kept its bulk's structure throughout"], "other_endings": ["in the same DFT with TiSi₂ ending in Ti, Si at 0.6 Å, Si at 2.2 Å, Ti at 2.8 Å, which ranks 0.11 J/m² behind: contact potential +0.02 eV and work of separation 2.95 J/m², with a bare work function of 3.80 eV for TiSi₂ and Mn–Si nearest across (its joined cell's furthest atom, of Si, moved 1.34 Å; less sure, for a rearranged joined cell)", "in the same DFT with TiSi₂ ending in Si₂, Ti at 2.0 Å, Si at 2.6 Å, which ranks 0.52 J/m² behind: contact potential −1.07 eV and work of separation 2.52 J/m², with a bare work function of 4.89 eV for TiSi₂ and Mn–Si nearest across (its joined cell's furthest atom, of Si, moved 1.77 Å; less sure, for a rearranged joined cell and a rearranged bare slab)"], "bonding": "shortest distance across 2.38 Å (Mn–Si, the film's atom first); contacts within 1.17 times their covalent radii and 0.7 Å of both atoms' shortest: Mn–Si 27.9 per nm² at 2.38–2.91 Å, Mn–Ti 12.0 per nm² at 2.79–3.10 Å", "magnetism": ["bulk Mn₂Au is antiferromagnetic, with 4.0 µB on Mn, which came lowest from 8 collinear starts in VASP's r²SCAN before it was relaxed, by 216 meV for each magnetic atom; longer and non-collinear orders weren't tried, and the real crystal's may differ", "in our DFT code's spheres, which differ from VASP's, its magnetic atoms nearest the interface have 3.3 to 3.7 µB on Mn, against 4.1 µB on Mn at the bare face; inside the slab they have 3.8 µB on Mn", "Mn₂Au's cells are counted as magnetic ones, and its slab's moments needn't cancel", "with spins started as in the bulk, the joined cell has −2.6 µB, and its parts 2.1"], "moments_of_the_structures_atoms_bohr_magnetons": [-0.0, 0.0, -0.0, -0.0, 0.01, 0.0, 0.0, 0.02, -0.0, 0.01, -0.1, -0.04, 0.0, -0.0, -0.0, -0.0, 0.0, -0.0, 0.0, -0.03, -0.0, 0.01, -0.04, -0.04, -0.0, -0.0, -0.0, -0.0, 0.0, 0.0, 0.0, -0.01, 0.0, 0.01, 0.08, -0.03, -0.0, -0.0, -0.0, -0.0, -0.0, 0.0, 0.0, -0.01, 0.0, 0.0, -0.01, -0.05, -0.09, -3.9, 3.9, -0.0, -3.82, 3.82, -0.0, -3.63, 3.31, -0.09, -3.91, 3.9, -0.0, -3.81, 3.8, -0.02, -3.84, 3.72, -0.09, -3.9, 3.9, -0.0, -3.81, 3.81, 0.01, -3.69, 3.38, -0.09, -3.91, 3.9, -0.0, -3.81, 3.81, 0.0, -3.91, 3.28, -0.09, -3.91, 3.9, -0.0, -3.82, 3.82, -0.0, -3.86, 3.34], "structure": {"cell_A": [[7.045, 0.0, 0.0], [0.0, 7.127, 0.0], [0.0, 0.0, 40.32]], "symbols": "Si Ti Si Si Ti Si Si Ti Si Si Ti Si Si Ti Si Si Ti Si Si Ti Si Si Ti Si Si Ti Si Si Ti Si Si Ti Si Si Ti Si Si Ti Si Si Ti Si Si Ti Si Si Ti Si Au Mn Mn Au Mn Mn Au Mn Mn Au Mn Mn Au Mn Mn Au Mn Mn Au Mn Mn Au Mn Mn Au Mn Mn Au Mn Mn Au Mn Mn Au Mn Mn Au Mn Mn Au Mn Mn Au Mn Mn", "substrate_atoms": 48, "positions_from_the_learned_potential_A": [[1.76, 0.89, 7.41], [0.0, 2.67, 8.0], [0.0, 0.89, 9.95], [1.76, 2.67, 9.97], [1.76, 0.89, 11.97], [0.0, 2.67, 12.54], [3.52, 0.89, 14.12], [1.77, 2.65, 14.68], [1.77, 0.89, 16.76], [0.02, 2.66, 16.65], [0.09, 1.03, 18.79], [2.11, 2.91, 19.94], [1.76, 4.45, 7.41], [0.0, 6.23, 8.0], [0.0, 4.46, 9.95], [1.76, 6.24, 9.97], [1.76, 4.45, 11.97], [0.0, 6.24, 12.54], [3.52, 4.45, 14.12], [1.76, 6.26, 14.71], [1.75, 4.45, 16.61], [7.04, 6.27, 16.73], [7.04, 4.41, 18.51], [1.05, 6.07, 20.02], [5.28, 0.89, 7.41], [3.52, 2.67, 8.0], [3.52, 0.89, 9.95], [5.28, 2.67, 9.97], [5.28, 0.89, 11.97], [3.52, 2.67, 12.54], [7.04, 0.89, 14.12], [5.28, 2.64, 14.72], [5.28, 0.87, 16.79], [3.52, 2.63, 16.7], [3.4, 0.75, 18.9], [5.25, 2.62, 18.86], [5.28, 4.45, 7.41], [3.52, 6.23, 8.0], [3.52, 4.46, 9.95], [5.28, 6.24, 9.97], [5.28, 4.45, 11.97], [3.52, 6.24, 12.54], [7.04, 4.45, 14.12], [5.28, 6.27, 14.69], [5.28, 4.48, 16.59], [3.52, 6.26, 16.72], [3.47, 4.43, 18.49], [5.15, 4.57, 20.22], [4.41, 2.36, 32.91], [5.12, 4.5, 31.42], [4.41, 2.36, 29.98], [5.12, 4.5, 28.49], [4.41, 2.36, 27.0], [3.71, 0.22, 25.56], [4.41, 2.36, 24.07], [5.12, 4.5, 22.58], [4.41, 2.36, 21.14], [5.82, 6.64, 32.91], [6.53, 1.65, 31.42], [5.82, 6.64, 29.98], [6.53, 1.65, 28.49], [5.82, 6.64, 27.0], [5.12, 4.5, 25.56], [5.82, 6.64, 24.07], [6.53, 1.65, 22.58], [5.82, 6.64, 21.14], [1.6, 0.93, 32.91], [2.3, 3.07, 31.42], [1.6, 0.93, 29.98], [2.3, 3.07, 28.49], [1.6, 0.93, 27.0], [0.89, 5.92, 25.56], [1.6, 0.93, 24.07], [2.3, 3.07, 22.58], [1.6, 0.93, 21.14], [3.01, 5.21, 32.91], [3.71, 0.22, 31.42], [3.01, 5.21, 29.98], [3.71, 0.22, 28.49], [3.01, 5.21, 27.0], [2.3, 3.07, 25.56], [3.01, 5.21, 24.07], [3.71, 0.22, 22.58], [3.01, 5.21, 21.14], [0.19, 3.78, 32.91], [0.89, 5.92, 31.42], [0.19, 3.78, 29.98], [0.89, 5.92, 28.49], [0.19, 3.78, 27.0], [6.53, 1.65, 25.56], [0.19, 3.78, 24.07], [0.89, 5.92, 22.58], [0.19, 3.78, 21.14]], "relaxed_positions_A": [[1.76, 0.89, 7.41], [0.0, 2.67, 8.0], [0.0, 0.89, 9.95], [1.76, 2.67, 9.97], [1.76, 0.89, 11.97], [0.0, 2.67, 12.54], [3.52, 0.89, 14.12], [1.77, 2.67, 14.66], [1.78, 0.89, 16.71], [0.04, 2.67, 16.67], [0.14, 1.0, 18.67], [1.91, 2.8, 19.79], [1.76, 4.45, 7.41], [0.0, 6.23, 8.0], [0.0, 4.46, 9.95], [1.76, 6.24, 9.97], [1.76, 4.45, 11.97], [0.0, 6.24, 12.54], [3.52, 4.45, 14.12], [1.76, 6.24, 14.68], [1.76, 4.46, 16.66], [7.04, 6.25, 16.74], [7.07, 4.4, 18.59], [1.45, 6.18, 19.73], [5.28, 0.89, 7.41], [3.52, 2.67, 8.0], [3.52, 0.89, 9.95], [5.28, 2.67, 9.97], [5.28, 0.89, 11.97], [3.52, 2.67, 12.54], [7.04, 0.89, 14.12], [5.28, 2.66, 14.69], [5.29, 0.87, 16.76], [3.52, 2.65, 16.7], [3.43, 0.91, 18.77], [5.34, 2.57, 19.15], [5.28, 4.45, 7.41], [3.52, 6.23, 8.0], [3.52, 4.46, 9.95], [5.28, 6.24, 9.97], [5.28, 4.45, 11.97], [3.52, 6.24, 12.54], [7.04, 4.45, 14.12], [5.28, 6.25, 14.7], [5.28, 4.46, 16.66], [3.52, 6.25, 16.75], [3.45, 4.4, 18.6], [5.17, 4.66, 20.34], [4.39, 2.36, 32.89], [5.1, 4.5, 31.4], [4.39, 2.36, 29.96], [5.1, 4.5, 28.47], [4.39, 2.36, 26.98], [3.69, 0.22, 25.61], [4.37, 2.34, 24.11], [5.1, 4.51, 22.75], [4.15, 2.43, 21.21], [5.8, 6.64, 32.89], [6.51, 1.65, 31.4], [5.8, 6.64, 29.96], [6.51, 1.65, 28.47], [5.8, 6.64, 26.98], [5.08, 4.5, 25.6], [5.82, 6.66, 24.11], [6.48, 1.66, 22.61], [5.99, 6.87, 20.95], [1.57, 0.94, 32.89], [2.28, 3.07, 31.4], [1.57, 0.94, 29.96], [2.28, 3.07, 28.47], [1.57, 0.94, 26.98], [0.87, 5.93, 25.62], [1.59, 0.91, 24.09], [2.22, 3.08, 22.65], [1.62, 0.91, 21.28], [2.98, 5.21, 32.89], [3.69, 0.22, 31.4], [2.98, 5.21, 29.96], [3.69, 0.22, 28.47], [2.98, 5.21, 26.98], [2.28, 3.07, 25.61], [2.95, 5.24, 24.11], [3.75, 0.21, 22.54], [3.01, 5.17, 21.27], [0.17, 3.79, 32.89], [0.87, 5.92, 31.4], [0.17, 3.79, 29.96], [0.87, 5.92, 28.47], [0.17, 3.79, 26.98], [6.51, 1.65, 25.61], [0.17, 3.78, 24.14], [0.86, 5.9, 22.57], [0.12, 3.66, 21.27]], "largest_force_eV_per_A": 0.064}, "notes_on_the_results": {"warnings": ["The joined cell has rearranged, moving an atom of Si in TiSi₂ by 1.9 Å, and another search could end elsewhere.", "The crystals have begun to react or mix, and the values include that. These atoms have lost at least half of their shortest bonds to their own crystal, and are bonded to the other: 1 Si of TiSi₂ (from Ti to Mn)."]}, "run_times": ["structure search with the learned potential PET-MAD and D3 (93 atoms): 164 s on 16 vCPUs (Intel Xeon).", "r²SCAN+rVV10 relaxation of a slab in our DFT code, 8 runs (45 to 93 atoms): 51 to 2,208 s each on 16 vCPUs (Intel Xeon).", "r²SCAN+rVV10 single point of a slab in our DFT code, 3 runs (93 atoms): 359 to 627 s each on 60 vCPUs (Intel Xeon).", "r²SCAN+rVV10 single point of a slab in our DFT code, 4 runs (45 to 48 atoms): 42 to 105 s each on 16 vCPUs (AMD EPYC, Intel Xeon)."]}